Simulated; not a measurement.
{"formula": "RbMnRuAs2", "space_group": "I-4m2", "property": "Mössbauer parameters", "of": {"nucleus": "99Ru"}, "method": {"name": "r²SCAN", "program": "dft", "known_error": "In our tests its isomer shifts missed 11 measured ones by 0.06 mm/s on average, of a range of 1.9."}, "notes": ["The parameters are for atoms at rest. Velocities are for the γ ray of 89.4 keV. The coupling is eQVzz, for the excited level's tabulated quadrupole moment Q of +231 mb (Stone, IAEA, INDC(NDS)-0833, 2021).", "The hyperfine field rests on the calculated magnetic order, leaves out its orbital and dipolar parts, which can be as large, and isn't given as a value. In our tests on two oxides, with parallel spins, it was 0.9 and 2.9 times the measured one.", "The isomer shift is against Ru metal, from the density at the nucleus by a straight line that is fitted to the measured shifts of 11 sites. Four of those are complex ions, which we calculated in salts of our own choice. We haven't compared this nucleus's calculated couplings with measured ones.", "The gradients are those of the magnetic state, whose order, uneven filling of the orbitals or slight distortion can give a site a gradient or an asymmetry that the structure's symmetry forbids.", "The gradient at Ru depends on how its open d shell is filled, which spin–orbit coupling, left out here, can change. In our tests on four salts of Fe with nearly degenerate d orbitals, the splittings were mostly 1.6 to 3 times too large.", "The remaining notes are on the crystal's structure and ground state.", "r²SCAN can give a metal moments that are too large, or that the real one lacks, and can choose the wrong order."], "caution": "The crystal's structure or ground state is in some doubt; see the notes after the results.", "structure": {"cell": {"a": 3.931, "c": 14.65}, "sites": [["Rb", "2a", 0, 0, 0], ["Mn", "2c", 0, 0.5, 0.25], ["Ru", "2d", 0, 0.5, 0.75], ["As", "4e", 0, 0, 0.3497]], "relaxed_in": "r²SCAN", "starting_structure": "a calculated one from the Open Quantum Materials Database"}, "values": {"sites": {"Ru": {"isomer_shift_mm_per_s": -0.38, "quadrupole_coupling_mm_per_s": -0.15, "Vzz_1e21_V_per_m2": -1.96, "asymmetry": 0, "Vzz_axis": "along c", "contact_hyperfine_field_T": null}}}, "ground_state": {"method": "r²SCAN", "program": "dft", "energy_above_hull_meV_per_atom": 43, "magnetic_order": "ferromagnetic", "kind_of_order_is_decided_in_this_method": false}, "notes_on_the_results": {"notes": ["At Ru the calculation gives a contact hyperfine field of −12.6 T, counted as positive along the crystal's net spin moment.", "By Löwdin's projections, Ru's d orbitals hold 7.44 electrons, and dxy + dx²−y² − (dxz + dyz)/2 − dz² is −0.23, with z along the axis of Vzz. These counts move charge from anions to cations, so they compare only between sites with like neighbours, and to about 0.03 electron. A positive imbalance makes Vzz more positive, but uneven p orbitals, which aren't counted, often outweigh it.", "The remaining notes are on the crystal's structure and ground state.", "The magnetic order is undecided, since the lowest states are too close to rank with confidence."]}, "run_times": {"this_property": ["r²SCAN single point with electric field gradients (5 atoms, 3,888 k-points, spin-polarised): 2.5 min on 16 vCPUs (Intel Xeon).", "r²SCAN single point with electric field gradients (5 atoms, 1,728 k-points, spin-polarised): 3.9 min on 4 vCPUs (Intel Xeon).", "r²SCAN single point (5 atoms, 784 k-points, spin-polarised): 2.1 min on 4 vCPUs (Intel Xeon).", "Together these used 65 vCPU-minutes."]}}